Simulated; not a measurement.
{"formula": "SrCaSi2P4", "space_group": "I-4", "property": "spin–orbit splittings at the band edges", "method": {"name": "r²SCAN with spin–orbit coupling", "program": "dft", "known_error": "In our tests on 11 semiconductors with no atom heavier than tellurium, r²SCAN's split-off energies were typically 5% under the measured ones (in Carrier and Wei, arXiv:cond-mat/0403409), while its gaps are usually too narrow, and its spin splittings have had only one test against measurement (Sakano et al., arXiv:1205.3005)."}, "notes": ["The bands, and so the gap, were made self-consistent with spin–orbit coupling, with no atom moved.", "Coordinates of k are in the reciprocal axes of the conventional cell.", "The remaining notes are on the crystal's structure and ground state.", "The gap in r²SCAN is typically 20 to 30% too narrow, by our tests."], "values": {"r²SCAN_gap_without_the_coupling_eV": 1.65, "r²SCAN_gap_with_the_coupling_eV": 1.65, "valence_top_at": "Γ", "conduction_bottom_at": "near k = (0.66, 0.01, 0)", "valence_spin_splitting_meV": 0, "valence_spin_splitting_coefficient_α_eV_Å": "under 0.05", "conduction_spin_splitting_meV": 4}, "structure": {"cell": {"a": 6.72, "c": 7.911}, "sites": [["Sr", "2a", 0, 0, 0], ["Ca", "2c", 0, 0.5, 0.25], ["Si", "2b", 0, 0, 0.5], ["Si", "2d", 0, 0.5, 0.75], ["P", "8g", 0.1649, 0.2437, 0.6318]], "relaxed_in": "r²SCAN", "starting_structure": "a calculated one from the Open Quantum Materials Database"}, "ground_state": {"method": "r²SCAN", "program": "dft", "energy_above_hull_meV_per_atom": 32, "magnetic_order": "none"}, "notes_on_the_results": {"notes": ["Without the coupling, neither edge is a threefold level that lies clear of the other bands, so no split-off energy is given.", "Spins at the valence edge: the band's two branches lie within 1 meV of each other. Near Γ they have no splitting that is linear in k, or one with a coefficient under 0.05 eV Å. The fit gives about 0.020, which is too small to be resolved here.", "Spins at the conduction edge: the band's two branches lie 3.8 meV apart. The edge is a valley away from the k-points at which time reversal makes them meet, so it has no linear coefficient."]}, "run_times": {"this_property": ["r²SCAN+SOC single point with band energies (8 atoms, 4×4×4 k-mesh, with a search for the band edges over many further k-points): 14 s on 16 vCPUs (AMD EPYC)."]}}